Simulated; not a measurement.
{"formula": "CsLiMgS2", "space_group": "C2/m", "property": "band gap", "method": {"name": "HSE06, without phonons or spin–orbit coupling, but for the values that name the coupling", "program": "dft", "known_error": "In our tests on crystals other than halides to which it gave 4 to 6 eV, HSE06 missed 14 measured band gaps by 0.4 eV on average, nearly always too narrow, and 28 edges of absorption by as much, either way."}, "values": {"band_gap_eV": 4.3, "gap_type": "direct", "valence_top_at": "Γ", "conduction_bottom_at": "Γ", "least_direct_gap_eV": 4.3, "band_gap_with_spin_orbit_eV": 4.29}, "structure": {"cell": {"a": 13.304, "b": 4.116, "c": 10.349, "beta": 119.42}, "sites": [["Cs", "4i", 0.1661, 0, 0.1302], ["Li", "4i", 0.3424, 0, 0.5586], ["Mg", "4i", 0.0296, 0, 0.6678], ["S", "4i", 0.1599, 0, 0.5642], ["S", "4i", 0.4678, 0, 0.2002]], "relaxed_in": "r²SCAN+rVV10", "starting_structure": "a calculated one from the Alexandria database"}, "ground_state": {"method": "r²SCAN+rVV10", "program": "dft", "energy_above_hull_meV_per_atom": 21, "band_gap_eV": 3.79, "magnetic_order": "none"}, "notes_on_the_results": {"notes": ["The gap with spin–orbit coupling is HSE06's, less the 0.01 eV that the coupling takes from the gap in r²SCAN on this structure.", "The remaining notes are on the crystal's structure and ground state.", "The crystal lies 21 meV per atom above another structure of this formula, one from OQMD in space group I-4m2."]}, "run_times": {"this_property": ["HSE06 single point with band energies (10 atoms, 24 k-points, bands at 2 k-points): 8 s on 16 vCPUs (Intel Xeon).", "r²SCAN single point, 2 runs (10 atoms): 5 s (36 k-points) and 6 s (144 k-points) on 4 vCPUs (AMD EPYC).", "r²SCAN single point with band energies (10 atoms, 36 k-points, bands at 90 k-points): 7 s on 16 vCPUs (Intel Xeon).", "r²SCAN single point with band energies (10 atoms, 36 k-points, bands at 27 k-points): 5 s on 4 vCPUs (AMD EPYC).", "r²SCAN+SOC single point with band energies (10 atoms, 36 k-points, with a search for the band edges over many further k-points): 10 s on 16 vCPUs (Intel Xeon).", "Together these used 7.7 vCPU-minutes.", "Of these, the runs added for a study of the band edges with spin–orbit coupling (methods run: r²SCAN, r²SCAN+SOC) used 5.6 vCPU-minutes.", "A calculation may also rest on runs that weren't added for it."]}}